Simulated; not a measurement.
{"formula": "MoS2", "space_group": "P6_3/mmc", "property": "a dopant's or impurity's charge states, levels and formation energy", "of": {"defect": "As on S's site"}, "series": ["Guests on S's site in MoS2 (P6_3/mmc)", "As on S's site in different crystals"], "results": {"r²SCAN+rVV10": {"method": {"name": "r²SCAN+rVV10 supercell at one k-point, searched from several starting structures in PBEsol, corrected for its size, and set against HSE06's band edges, with the energies of the states that are stable or nearly so from a larger supercell of 114 atoms at four k-points", "program": "VASP 6.6.1 for the supercells and the alignment of the band edges, and our DFT code for the host's permittivities, gap in HSE06 and competing phases, with our own scripts for the search, the relaxations and the size correction", "known_error": "As it's run here, 23 levels of single acceptors were 0.20 eV from measured ones on average, or 48% of their mean depth, and mostly too deep. It gave no value for 1 more, which may be the harder ones. The tests of the method as it's run here weren't blind: the calculation, and our rules for which values count, were refined after results on those cases had been seen, though nothing was fitted to them. With earlier builds and no larger supercell, a blind test missed our pass mark on 15 acceptors, whose depths were 0.20 eV from measured ones on average (75% of the mean depth), and mostly too large. Formation energies were checked only for 8 interstitial 3d metals in Si, and were 0.43 eV (16%) from measured ones on average, and mostly too low.", "formation_energies": "They are VASP's, all shifted by under 0.01 eV, which is our DFT code's difference from it on single points at a charge of −1, each with its own elements. That is because VASP's PAW files here are lighter."}, "values": {"host_band_gap_in_HSE06_eV": 1.48, "stable_charges": [0, -1], "transition_levels": [{"charges": "0/-1", "rests_on": "a hydrogen-like model with r²SCAN's band mass", "above_valence_band_eV": 0.09, "below_conduction_band_eV": 1.39, "kind": "shallow acceptor"}], "formation_energy_with_fermi_level_at_valence_band_top_eV": {"0": 0.96, "-1": 1.05}, "formation_energy_with_fermi_level_in_mid_gap_eV": 0.31, "growth_for_these_energies": {"favours_the_defect": "most", "chemical_potentials_from_elements_at_0_K_eV": {"As": -0.19, "S": -1.23}, "in_equilibrium_with": ["solid MoAs₂ from the Materials Project"]}}, "bader_charges": {"method": "Bader's partition of r²SCAN+rVV10's density in our DFT code, on VASP's structures and spins, in units of e. They are usually much smaller than formal charges.", "by_the_cell's_charge": {"−1": {"guest": -0.3, "atom_that_it_replaces": -0.66, "nearest_neighbours": [{"element": "Mo", "count": 3, "mean_charge": 1.19, "in_the_perfect_crystal": 1.32}]}}}, "second_code": {"method": "Our DFT code repeated the stable states in r²SCAN+rVV10 as single points on VASP's structures and spins, with its own PAW files and its own energies of the elements. It then searched each for a lower electronic state, with the spin free and the atoms held. The structures, the band edges, any change in a larger supercell and any hydrogen-like estimate are taken from the first calculation, so those aren't checked.", "formation_energy_from_the_elements_in_mid_gap": {"VASP_eV": 1.35, "dft_eV": 1.35, "difference_as_percent": 0.3}, "search_by_charge": {"−1": "It found no state more than 0.05 eV lower."}}}, "HSE06": {"method": {"name": "HSE06 supercell at one k-point, with the atoms relaxed from where r²SCAN+rVV10 left them after a search in PBEsol, and corrected for its size, with r²SCAN+rVV10's changes of energy in a larger supercell of 114 atoms at four k-points", "program": "Our DFT code, after the semilocal runs in VASP 6.6.1, with our own scripts for the search, the relaxations and the size correction", "known_error": "As it's run here, 22 levels of single acceptors were 0.12 eV from measured ones on average, or 29% of their mean depth. It gave no value for 2 more, which may be the harder ones. The tests of the method as it's run here weren't blind: the calculation, and our rules for which values count, were refined after results on those cases had been seen, though nothing was fitted to them."}, "values": {"host_band_gap_eV": 1.35, "stable_charges": [0, -1], "transition_levels": [{"charges": "0/-1", "rests_on": "a hydrogen-like model with r²SCAN's band mass", "above_valence_band_eV": 0.09, "below_conduction_band_eV": 1.26, "kind": "shallow acceptor"}]}}, "DD-RSH-CAM": {"method": {"name": "DD-RSH-CAM supercell at one k-point, with the atoms relaxed from where r²SCAN+rVV10 left them after a search in PBEsol, and corrected for its size, with r²SCAN+rVV10's changes of energy in a larger supercell of 114 atoms at four k-points", "program": "Our DFT code, after the semilocal runs in VASP 6.6.1, with our own scripts for the search, the relaxations and the size correction", "known_error": "As it's run here, 20 levels of single acceptors were 0.53 eV from measured ones on average, or 122% of their mean depth, and mostly too deep. We count that as a miss. It gave no value for 4 more, which may be the harder ones. The tests of the method as it's run here weren't blind: the calculation, and our rules for which values count, were refined after results on those cases had been seen, though nothing was fitted to them."}, "values": {"host_band_gap_eV": 1.38, "stable_charges": [0, -1], "transition_levels": [{"charges": "0/-1", "rests_on": "a hydrogen-like model with r²SCAN's band mass", "above_valence_band_eV": 0.09, "below_conduction_band_eV": 1.29, "kind": "shallow acceptor"}]}}}, "agreement": "The functionals r²SCAN+rVV10, HSE06 and DD-RSH-CAM agree that this defect can turn negative (an acceptor level), and that it is stable at a charge of 0 and −1. A level counts here however deep it is, and needn't dope the crystal. The one level that can be compared is (0/−1): r²SCAN+rVV10, HSE06 and DD-RSH-CAM make it shallow by the same hydrogen-like model, and differ by 1% of the gap. These results aren't independent: the hybrids start from r²SCAN+rVV10's structures and spins, or from each other's, and try no other charge, and r²SCAN+rVV10 takes HSE06's band edges.", "formation_energy_from_the_elements_in_mid_gap": {"about": "The guest comes from its element at 0 K, and any atom that it replaces returns to its own, so no compound limits their chemical potentials. The Fermi level is in the middle of HSE06's gap, and each method has its own lowest charge there. The elements have r²SCAN's structures and magnetic orders in each method, but for weak moments and moves worth under 0.05 eV, and any change that r²SCAN found in a larger supercell is added in each. Unless it's noted otherwise, the r²SCAN and rev-vdW-DF2 values are VASP's, shifted by our DFT code's difference from it on single points in r²SCAN. The HSE06 value comes from the same code and supercells as its levels, with no dispersion forces. The rev-vdW-DF2 value comes from single points in VASP on r²SCAN's structures and spins, at each charge within 0.5 eV of the lowest in r²SCAN. HSE06's and rev-vdW-DF2's formation energies haven't been checked against measurements.", "r²SCAN+rVV10": {"program": "VASP, shifted towards our DFT code", "charge": -1, "energy_eV": 1.35}, "HSE06": {"program": "our DFT code", "charge": -1, "energy_eV": 1.23, "by_charge_with_fermi_level_at_valence_band_top_eV": {"−1": 1.9}}, "rev-vdW-DF2": {"program": "VASP, shifted towards our DFT code", "charge": -1, "energy_eV": 1.25}, "agreement": {"on_the_sign": "they agree", "spread_eV": 0.12, "spread_as_percent_of_the_mean_size": 9}}, "explaining_quantities": {"about": "These are for the first supercell, and the charges that came out stable, except those whose energy is only an estimate. Each functional relaxes from the last one's structure, and stops once it's predicted to gain under 8 meV more (16 in r²SCAN, after its first step), so distances may be a few hundredths of an Å off its own minimum, or still the last one's. One k-point can split bonds that should be equal, by as much as 6% for a soft centre in a narrow gap, and so a splitting of that size doesn't show a real distortion. A guest's move off its site may be false too. Orbitals are Kohn–Sham ones at the supercell's one k-point, which misses the band edges, and count from that functional's own valence-band top with no correction for the cell's charge, so they aren't transition levels. The nearest atoms needn't all be bonded.", "host_band_edges_on_r²SCAN+rVV10's_structure_with_the_mean_potentials_aligned": {"r²SCAN+rVV10": {"valence_band_top_eV": 0.0, "conduction_band_bottom_eV": 1.02}, "HSE06": {"valence_band_top_eV": -0.29, "conduction_band_bottom_eV": 1.19}}, "host_static_permittivity_in_r²SCAN_principal_values": [5.8, 14.8, 14.8], "r²SCAN+rVV10": {"moments_and_shares": "within VASP's atomic spheres", "nearest_atoms_of_the_replaced_atom_Å": {"Mo": [2.4, 2.4, 2.4]}, "by_charge": {"-1": {"no_atom_moved_in_this_functional": true, "nearest_atoms_Å": {"Mo": [2.55, 2.56, 2.56], "S": [3.17, 3.17, 3.18, 3.18, 3.18, 3.18]}, "guest_off_its_site_Å": 0.21, "largest_move_of_a_host_atom_Å": 0.03, "the_cell's_moment_μB": 0, "highest_filled_orbital": {"eV": -0.03, "percent_on_the_guest": 4}, "lowest_empty_orbital": {"eV": 1.28, "percent_on_the_guest": 0}}}}, "HSE06": {"moments_and_shares": "Hirshfeld's and Voronoi's, in our DFT code", "nearest_atoms_of_the_replaced_atom_Å": {"Mo": [2.39, 2.39, 2.39]}, "by_charge": {"-1": {"no_atom_moved_in_this_functional": true, "nearest_atoms_Å": {"Mo": [2.54, 2.54, 2.55]}, "guest_off_its_site_Å": 0.21, "largest_move_of_a_host_atom_Å": 0.03, "the_cell's_moment_μB": 0, "highest_filled_orbital": {"eV": -0.04, "percent_on_the_guest": 5}, "lowest_empty_orbital": {"eV": 1.65, "percent_on_the_guest": 0}}}}, "DD-RSH-CAM": {"moments_and_shares": "Hirshfeld's and Voronoi's, in our DFT code", "nearest_atoms_of_the_replaced_atom_Å": {"Mo": [2.39, 2.39, 2.39]}, "by_charge": {"-1": {"no_atom_moved_in_this_functional": true, "nearest_atoms_Å": {"Mo": [2.53, 2.54, 2.55]}, "guest_off_its_site_Å": 0.21, "largest_move_of_a_host_atom_Å": 0.03, "the_cell's_moment_μB": 0, "highest_filled_orbital": {"eV": -0.04, "percent_on_the_guest": 6}, "lowest_empty_orbital": {"eV": 1.66, "percent_on_the_guest": 0}}}}}, "structure": {"host": {"relaxed_in": "r²SCAN+rVV10", "relaxed_by": "our DFT code", "cell": {"a": 3.173, "c": 12.436}, "sites": [["Mo", "2c", "1/3", "2/3", 0.25], ["S", "4f", "1/3", "2/3", 0.6249]], "starting_structure": "a measured one from the Crystallography Open Database"}, "defect_in_r²SCAN+rVV10": {"supercell_vectors_Å": [[9.52, 0.0, 0.0], [4.76, 8.244, 0.0], [0.0, 0.0, 12.436]], "the_16_nearest_atoms_from_the_guest_by_charge_Å": {"-1": [["Mo", -1.59, -0.92, 1.77], ["Mo", 1.6, -0.92, 1.77], ["Mo", 0.0, 1.85, 1.77], ["S", 3.17, 0.0, 0.21], ["S", 1.58, 2.75, 0.21], ["S", -1.59, -2.74, 0.21], ["S", -3.17, 0.0, 0.21], ["S", 1.58, -2.75, 0.22], ["S", -1.59, 2.75, 0.22], ["S", 0.0, 0.0, 3.29], ["S", -1.59, -0.92, -2.9], ["S", 1.59, -0.92, -2.9], ["S", 0.0, 1.83, -2.9], ["Mo", 0.0, -3.67, 1.76], ["Mo", 3.18, 1.84, 1.76], ["Mo", -3.18, 1.84, 1.76]]}}}, "notes": {"on all the methods": ["Charges from +1 to −1 were calculated, in a supercell of 54 atoms whose images lie 9.5 Å apart. There, at one mean-value k-point, away from Γ, VASP relaxed 21 defect structures with PBEsol, and then, with r²SCAN+rVV10, the best at each charge that the defect held. A relaxation stops, often at its first step in the second functional, once it is predicted to gain under 4 meV more in the first or 8 meV in the second (16 after its first step), and that gain is counted. One that runs out of steps may have up to 50 meV left. The size correction (after Kumagai and Oba) uses a static permittivity of 5.8 to 14.8 by axis. That correction takes the crystal as uniform, and served for the search's comparisons of sites, structures and spins in PBEsol and r²SCAN+rVV10, and for relaxation energies. For the formation energies and levels it was then replaced, in each functional and supercell, by a like correction for a Gaussian charge in a stack of dielectric slabs, one for each layer, with 0.7 Å of vacuum between them and the same overall permittivities. That includes a dipole across the nearest gap between layers, whose size was matched to the far atoms' potentials. None of the tests against measurements used the slabs. Of the structures in PBEsol, 12 began from random distortions, at charges of +1, 0 and −1. Where PBEsol left other forms near the best there, the lowest few were relaxed in r²SCAN+rVV10 too. That stage found no clearly lower state that is counted.", "Each layer's mean position in its plane was held, since in a supercell one defect can make whole layers slide, as it couldn't in a large crystal.", "Only the nearest neighbours are listed, so longer bonds may be left out.", "Every value leaves out spin–orbit coupling, which in r²SCAN+rVV10 hardly changes the host's gap.", "The host was relaxed with its symmetry kept. On a coarser k-mesh that both codes took, VASP's gap with the supercell's PAW files differs from our DFT code's in HSE06 by +0.013 eV (+0.9%), and in DD-RSH-CAM by +0.011 eV (+0.7%).", "DD-RSH-CAM's share of exact exchange comes from the electronic permittivity in r²SCAN, and wasn't made self-consistent. Fitted to the screening in the random-phase approximation on r²SCAN's bands, its inverse range is 1.39 Å⁻¹.", "The search can still miss a lower structure. In 91 settled defects of a random sample, twelve further random starting structures at each charge that they held lowered the least energy at some Fermi level by over 0.1 eV in 11, in r²SCAN's first supercell. The median of those falls was 0.4 eV (17% of the gap), and the largest 1.9 eV. Counting unstable charges too, 27 of 424 states fell by over 0.1 eV. This record's values include no such further random structures.", "To scale any error here, 0.1 eV is 6.8% of this crystal's gap in HSE06. The tests and other runs of ours that the methods' notes cite mostly used earlier builds of the programs."], "on r²SCAN+rVV10": ["Aligned by the mean electrostatic potential, HSE06's valence-band top lies 0.29 eV below r²SCAN+rVV10's, and its conduction-band bottom 0.17 eV above r²SCAN+rVV10's, whose gap is 1.02 eV with the supercell's settings. Unless it is said below, a deep level stays put while those edges move, so its depth changes by that edge's shift.", "With r²SCAN+rVV10, VASP also relaxed the states that are stable or nearly so in a larger supercell, of 114 atoms whose images lie 13.8 Å apart, and corrected them likewise. That changed their energies by −0.04 eV at +1, 0.00 eV at 0 and +0.02 eV at −1. In that cell they and the perfect crystal were last relaxed with four k-points in place of one, which by itself changed their energies by up to 0.01 eV, except that a state with a trapped or a widely spread carrier kept one, and takes that change from a state without it. The results include those changes, while the structures are the first cell's. Any other charge takes the change of the nearest one that was repeated. Counting from the valence-band top, the first cell alone gave (0/−1) shallow, about 0.086 eV from the valence-band top by a hydrogen-like model.", "The level (0/−1) is shallow: no deeper state of its hole was found by a search that began in PBEsol, and a hydrogen-like model with a calculated band mass of 0.74 free-electron masses binds it by roughly 0.086 eV.", "At a charge of −1, it has 3 Mo at 2.55 Å, where S had 3 Mo at 2.40 Å.", "With the Fermi level at the valence-band top, the formation energy is 1.43 eV at a charge of +1. By these runs that charge is never stable, and in a larger cell the defect may not keep it.", "With the Fermi level less than 0.43 eV below the conduction-band bottom its energy is below zero, so it would form until it had pushed the Fermi level back.", "The chemical potentials rest on energies at 0 K in r²SCAN+rVV10, by our DFT code, of the elements, the host and any competing phases, each relaxed within its symmetry and searched for lower magnetic states in small cells. Those phases were picked from lists of known and predicted crystals by earlier calculations and learned potentials' estimates, so one may have been missed. Unmeasured cells that seem to be only the host with a little of the guest weren't counted.", "The formation energy depends only on the difference between the two chemical potentials, and other pairs may give the same."], "on HSE06": ["Our DFT code then relaxed the perfect cell and three of the defect's structures in HSE06, on the same lattice but without dispersion forces. The perfect cell's atoms moved by up to 0.02 Å, which gained 0.14 eV, and the defect's structures were given the same moves beforehand. The valence-band top and the gap of 1.35 eV are HSE06's by our DFT code for the crystal's own cell, whose atoms were relaxed likewise, but on a k-mesh and with its symmetry kept. That narrowed the gap by 0.13 eV.", "At each structure's end our DFT code searched for a lower electronic state, with the net spin free. The atoms were held in that search, so it can miss a state that is lower only once they have moved. For the states that count it found none more than 0.03 eV lower.", "With r²SCAN+rVV10, VASP also relaxed the states that are stable or nearly so in a larger supercell, of 114 atoms whose images lie 13.8 Å apart, and corrected them likewise. That changed their energies by −0.04 eV at +1, 0.00 eV at 0 and +0.02 eV at −1. In that cell they and the perfect crystal were last relaxed with four k-points in place of one, which by itself changed their energies by up to 0.01 eV, except that a state with a trapped or a widely spread carrier kept one, and takes that change from a state without it. HSE06 wasn't run in that cell, and its energies at those charges are given the same changes. Any other charge takes the change of the nearest one that was repeated.", "As the Fermi level rises through the gap, the defect's charge goes from 0 to −1. (0/−1) is shallow: no deeper state of its hole was found, and a hydrogen-like model with a calculated band mass of 0.74 free-electron masses binds it by roughly 0.086 eV. No positive state was found to be stable in the gap (though the crossing (+1/−1) lies only 0.10 eV inside the valence band).", "Counting from the valence-band top, the study from r²SCAN+rVV10's energies, in HSE06's gap of 1.48 eV on r²SCAN's structure, has (0/−1) shallow, about 0.086 eV from the valence-band top by a hydrogen-like model.", "At a charge of −1, it has 3 Mo at 2.54 Å, where S had 3 Mo at 2.39 Å.", "The defect's own relaxation in HSE06 gained 0.00 eV at +1, 0.00 eV at 0 and 0.00 eV at −1.", "A shallow level's depth isn't the hybrid's own, since the model takes the mass and permittivity that the study in r²SCAN used."], "on DD-RSH-CAM": ["Our DFT code then relaxed the perfect cell and three of the defect's structures in DD-RSH-CAM, on the same lattice but without dispersion forces. The perfect cell's atoms moved by up to 0.02 Å, which gained 0.14 eV, and the defect's structures were given the same moves beforehand. The valence-band top and the gap of 1.38 eV are DD-RSH-CAM's by our DFT code for the crystal's own cell, whose atoms were relaxed likewise, but on a k-mesh and with its symmetry kept. That narrowed the gap by 0.11 eV. DD-RSH-CAM's share of exact exchange falls from 100% at short range to 8% at long range, which is the inverse of the crystal's electronic permittivity, and is half way between at 0.3 Å. Where a band edge is made of d levels whose shell isn't full, DD-RSH-CAM's gap can be far too wide: by 1 to 3 eV in the monoxides from MnO to NiO (Liu et al., 2020, J. Phys.: Condens. Matter 32, 015502). In our tests it is 0.7 eV too wide in TiO₂, whose shell is empty, and in LiCoO₂, whose cobalt has no moment, it is 6.5 eV where HSE06 gives 4.2.", "At each structure's end our DFT code searched for a lower electronic state, with the net spin free. The atoms were held in that search, so it can miss a state that is lower only once they have moved. For the states that count it found none more than 0.03 eV lower.", "With r²SCAN+rVV10, VASP also relaxed the states that are stable or nearly so in a larger supercell, of 114 atoms whose images lie 13.8 Å apart, and corrected them likewise. That changed their energies by −0.04 eV at +1, 0.00 eV at 0 and +0.02 eV at −1. In that cell they and the perfect crystal were last relaxed with four k-points in place of one, which by itself changed their energies by up to 0.01 eV, except that a state with a trapped or a widely spread carrier kept one, and takes that change from a state without it. DD-RSH-CAM wasn't run in that cell, and its energies at those charges are given the same changes. Any other charge takes the change of the nearest one that was repeated.", "As the Fermi level rises through the gap, the defect's charge goes from 0 to −1. (0/−1) is shallow: no deeper state of its hole was found, and a hydrogen-like model with a calculated band mass of 0.74 free-electron masses binds it by roughly 0.086 eV. No positive state was found to be stable in the gap (though the crossing (+1/−1) lies only 0.05 eV inside the valence band).", "Counting from the valence-band top, the study from r²SCAN+rVV10's energies, in HSE06's gap of 1.5 eV, has (0/−1) shallow, about 0.086 eV from the valence-band top by a hydrogen-like model.", "At a charge of −1, it has 3 Mo at 2.54 Å, where S had 3 Mo at 2.39 Å.", "The defect's own relaxation in DD-RSH-CAM gained 0.00 eV at +1, 0.00 eV at 0 and 0.00 eV at −1.", "A shallow level's depth isn't the hybrid's own, since the model takes the mass and permittivity that the study in r²SCAN used."]}, "run_times": ["HSE06 single point, with a search for lower states, in our DFT code (54 atoms): 192 s on 8 vCPUs (AMD EPYC).", "HSE06 relaxation, with a search for lower states, in our DFT code (54 atoms): 106 s on 8 vCPUs (AMD EPYC).", "HSE06 band edges of the host in our DFT code (6 atoms): 6 s on 16 vCPUs (AMD EPYC).", "HSE06 relaxation of the host's own cell in our DFT code (6 atoms): 13 s on 8 vCPUs (AMD EPYC).", "HSE06 band edges of the host in our DFT code (6 atoms): 16 s on 8 vCPUs (Intel Xeon).", "HSE06 relaxation, with a search for lower states, in our DFT code, 3 runs (54 atoms): 19 to 23 s each on one H200.", "DD-RSH-CAM single point, with a search for lower states, in our DFT code (54 atoms): 242 s on 8 vCPUs (AMD EPYC).", "DD-RSH-CAM relaxation, with a search for lower states, in our DFT code, 2 runs (54 atoms): 112 to 926 s each on 8 vCPUs (AMD EPYC).", "DD-RSH-CAM band edges of the host in our DFT code (6 atoms): 6 s on 16 vCPUs (AMD EPYC).", "DD-RSH-CAM relaxation of the host's own cell in our DFT code (6 atoms): 11 s on 8 vCPUs (AMD EPYC).", "DD-RSH-CAM band edges of the host in our DFT code (6 atoms): 17 s on 8 vCPUs (Intel Xeon).", "DD-RSH-CAM relaxation, with a search for lower states, in our DFT code, 2 runs (54 atoms): 24 to 35 s each on one H200.", "HSE06 single point of a reference in our DFT code, 2 runs (2 to 32 atoms): 28 to 44 s each on 8 vCPUs (AMD EPYC).", "r²SCAN+rVV10 single point, with a search for lower states, in our DFT code, 2 runs (54 atoms): 63 to 66 s each on 8 vCPUs (AMD EPYC, Intel Xeon).", "r²SCAN+rVV10 single point of a reference in our DFT code, 2 runs (2 to 32 atoms): 7 to 9 s each on 8 vCPUs (Intel Xeon)."]}